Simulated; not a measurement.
{"film": "amorphous In–Ga oxide (In:Ga = 2:1)", "defect": "one added Cl", "series": "Added Cl atoms in amorphous In–Ga oxide (In:Ga = 2:1), from site to site", "method": "Plane-wave PAW DFT in our DFT code, at the one k-point (¼, ¼, ¼) and at the film's own fixed lattice. r²SCAN found the structures, with the middle of a smooth cutoff at 330 eV in the searches and then at 540 eV. HSE06, DD-PBE0 and HISS are single points at those structures, at 510 eV. DD-PBE0 has 1/ε∞ = 0.259 of exact exchange, by the film's calculated ε∞, and HISS is a double range-separated hybrid. An even number of electrons was relaxed without spin, and then tested for a lower magnetic state in r²SCAN, but not in the hybrids. \"HSE06, relaxed\" is no single point, but has each structure converged again in HSE06. At each charge DFT relaxed starting structures about the site. Where a first round of those gave a form of the wanted sort, with an even number of electrons, a learned potential proposed more. The lowest form of that sort was taken, which needn't be the lowest in the cell. Where hops were searched, it then settled, step by step, into any lower minimum that it reaches with its charge kept, either over less than 0.2 eV or, if that minimum is no hop away, by a way no higher than its lowest hop. The film wasn't annealed about it. Only the ion Cl⁻ was searched, between the film's atoms or in the place of an O that it pushes out. The first starts lay within about 3.5 Å of the chosen O, and were followed wherever they relaxed to. A formation energy has the Fermi level at the same method's conduction edge, counts Cl from ½Cl₂ at rest, and has Kumagai and Oba's correction for a charge's images. The edges are from a 2×2×2 mesh through Γ. Electrons that spread over more than a quarter of the atoms are the band's, and give no value. Atoms' charges and spins, lengths and harmonic wavenumbers are r²SCAN's, the last with all but the defect's own atoms held. A free energy adds the ideal gases, those atoms' modes and an O₂'s spin states, less the chosen O's three modes for each O of the film that those atoms include or replace, and no other change in the film's vibrations or edges. To see whether the glass itself had relaxed, each of r²SCAN's forms was undone and relaxed, which can miss a gain. A form one hop away wasn't, and may include one. It's the end of a hop that was recorded, and others may end lower. In, Ga and Zn count as bonded to O, F or N within 2.65, 2.35 and 2.5 Å, and to Cl within 0.35 more. Two anions are bonded within 2.1 Å, or 2.3 with Cl. A metal's count of O leaves out an added O₂. Its bond to O is broken or made if it passes that length by 0.15 Å on both sides. Coordinates are in Å from the middle of the defect's anions, or from the O that has most of a lone hole, as are a form's distances to the chosen site and to other forms. The film's change leaves out any atom that is added or taken out, with its bonds.", "film's_making": "The film is modelled by 8 cubic, periodic and stoichiometric cells of 180 atoms, with no surface and no hydrogen of their own. A learned potential cooled each from a melt, at 10 K/ps from 1,900 to 700 K, at no pressure. r²SCAN relaxed the cells to zero pressure, though a cube keeps a shear stress of about 1 GPa, and aged them: it put a vacancy (neutral, and +2) or a proton at each O, or a hydride beside each metal atom, relaxed, undid that and relaxed again, and kept any form that was over 0.04 eV lower with no O–O or metal–metal bond. A wider search can still find lower ones. A sputtered or ALD film isn't made so, and its structure may differ.", "known_errors": "At 30 sites of ten such defects in three compositions, r²SCAN's search was repeated with up to twice the starts and other random shakes. Of their 55 forms, 51 kept their energy within 0.05 eV. The other four differed by 0.3 to 0.5 eV (20 to 35% of r²SCAN's mean gap), two each way, so a search can miss a lower form. In cells four times as large, relaxed again in r²SCAN at the lower cutoff and with no new search, 55 formation energies moved by 0.13 eV, and 39 levels by 0.12 (root mean squares; both about 9% of that gap). Those of charged added O, of two holes and of two trapped electrons moved by up to 0.5. At the same structures, 16 r²SCAN levels differed in VASP by 0.04 eV, and 47 formation energies by 0.08 (root mean squares; 3 and 6% of that gap).", "lab_check": "No energy or level of this defect in an amorphous film was compared with a measurement, so those and their trends with composition are unchecked. In crystals, the enthalpies of making ZnCl₂, GaCl₃ and InCl₃ from their metals' oxides and Cl₂, with O₂ given off, were compared with measured ones, at 298 K and with r²SCAN's harmonic modes. HSE06's were 0.06 eV off for each Cl (a root mean square; 25% of these small enthalpies), within our bar of 0.2 eV, r²SCAN's 28%, DD-PBE0's 24% and HISS's 9%. HSE06's changes between metals were off by 12% of the measured changes, within our bar of 50%. None has dispersion, which would lower these open crystals, so errors may cancel there. HSE06's gap of amorphous InGaZnO₄ is 21% under measured ones, and DD-PBE0's and HISS's are 8 to 9% over.", "cell": {"atoms": "In48 Ga24 O108", "side_Å": 13.15, "film's_density_g/cm³": 6.44}, "site": "cell 2, site 149, an O that was chosen at random, apart from its cell's others", "cell's_gap_eV": {"r²SCAN": 1.54, "HSE06": 2.53, "DD-PBE0": 3.31, "HISS": 3.49, "HSE06, relaxed": 2.58}, "calculated_static_permittivity_in_the_correction": 14.8, "charges": [{"charge": "−1", "starting_structures": "54", "it_is": "a chloride ion", "its_anions": [{"atom": "Cl", "its_metals_(and_how_many_O_each_has)": "In at 2.61 Å (5 O), In at 2.61 Å (5 O), In at 2.89 Å (5 O)", "Bader_charge_e": -0.68}], "from_the_chosen_site_Å": 5.12, "film's_change": {"furthest_move": "O by 2.38 Å", "move_over_0.5_Å": "6 O and 3 In", "bonds_broken": "9 In–O", "bonds_made": "7 In–O"}, "atoms_within_3.5_Å_xyz": "Cl 0.00 0.00 0.00; In -1.92 1.76 0.15; In 0.21 -2.20 1.40; O 2.20 -1.67 0.80; In 2.81 0.39 0.53; O 1.25 -0.43 -2.68; O 2.17 1.94 -0.75; In -0.04 1.58 2.57; O -0.49 -2.41 -1.80; O 0.11 -0.83 2.98; O -0.23 2.96 0.91; O -2.06 1.03 2.16; O -1.59 2.14 -1.82; O -3.26 0.04 -0.04; O -1.88 -2.49 0.96; O 2.10 0.98 2.50", "its_own_atoms'_wavenumbers_cm⁻¹": [263, 211, 162], "formation_energy_eV": {"r²SCAN": -0.22, "HSE06": -0.04, "DD-PBE0": -0.42, "HISS": -0.71, "HSE06, relaxed": -0.08}, "of_which_the_images'_correction_in_r²SCAN_eV": 0.05, "to_add_for_a_free_energy_eV": {"against": "1 bar of Cl₂"}}], "note_on_the_runs": "A run of rough relaxations has up to four, with the time of all and the steps of the longest.", "run_times": ["rough r²SCAN relaxations of a search, in our DFT code, 17 runs (180 to 181 atoms): 76 to 1,508 s each on 4 vCPUs (AMD EPYC, Intel Xeon).", "relaxations with a learned potential, and not DFT (181 atoms): 9 s on one shared H100.", "r²SCAN relaxation and single point, in our DFT code, 3 runs (180 to 181 atoms): 200 to 275 s each on 8 vCPUs (AMD EPYC).", "single points in HSE06, DD-PBE0, HISS, with the search for lower states, in our DFT code (181 atoms): 48 s on one H100.", "HSE06 relaxation and single point, in our DFT code (181 atoms): 30 s on one H100.", "r²SCAN force constants by finite differences, in our DFT code, 2 runs (180 to 181 atoms): 258 to 311 s each on 8 vCPUs (AMD EPYC, Intel Xeon).", "the molecule Cl₂ in each method, with its modes, in our DFT code (2 atoms): 129 s on 8 vCPUs (AMD EPYC).", "rough r²SCAN relaxations of a search, in our DFT code (180 atoms): 46 s on 8 vCPUs (AMD EPYC).", "single points in HSE06, DD-PBE0, HISS, with the search for lower states, in our DFT code (180 atoms): 37 s on one H200.", "HSE06 relaxation and single point, in our DFT code (180 atoms): 24 s on one H200.", "single points in r²SCAN, HSE06, DD-PBE0, HISS, with the search for lower states, in our DFT code (180 atoms): 130 s on one H200.", "single points in HSE06, with the search for lower states, in our DFT code (180 atoms): 37 s on one H200."]}